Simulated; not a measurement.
{"formula": "La10Si8O3", "space_group": "P6/mmm", "property": "dilute substitutional solute", "of": {"solute": "Co"}, "method": {"name": "r²SCAN supercell, relaxed in a fixed cell and corrected for its strain", "program": "dft", "known_error": "In pure non-magnetic metals, plain r²SCAN missed 22 measured heats of solution by 0.13 eV on average and up to 0.5, 32 changes of volume by 0.6 Å³ and up to 3.8, with transition metals' the worst, and 18 bindings with a vacancy by 0.07 eV and up to 0.2, and all three heats at saturation were 0.3 to 0.7 eV too high; no compound was checked."}, "notes": ["One atom of Co took the place of one of Si or La or O in a supercell of 63 atoms that repeats every 11.0 Å, and the atoms were relaxed in the fixed cell. Each of six unlike sites was calculated.", "An element's sites are numbered in the order in which the structure lists them."], "caution": "Some of these results are doubtful; see the notes after them.", "structure": {"cell": {"a": 10.982, "c": 4.679}, "sites": [["La", "1a", 0, 0, 0], ["La", "3g", 0.5, 0, 0.5], ["La", "6l", 0.2097, 0.4194, 0], ["Si", "2d", "1/3", "2/3", 0.5], ["Si", "6k", 0.2172, 0, 0.5], ["O", "3f", 0.5, 0, 0]], "relaxed_in": "r²SCAN", "starting_structure": "a measured one from the Crystallography Open Database"}, "values": {"replaces": "Si", "site": ["Si", "6k", 0.2172, 0, 0.5], "heat_of_solution_from_its_element_eV": 0.42, "chemical_potential_of_the_replaced_atom_for_that_heat_from_its_element_eV": -1.13, "heat_of_solution_at_saturation_eV": 0.73, "change_of_volume_Å3_per_solute_atom": -3.9, "solute_moment_μB": 0.8}, "ground_state": {"method": "r²SCAN", "program": "dft", "energy_above_hull_meV_per_atom": 8, "magnetic_order": "none"}, "notes_on_the_results": {"notes": ["Those differ slightly, which adds to the error of any difference between the runs, and can by itself fail a check.", "Its heat of solution on Si2 is 0.42 eV, counted from ferromagnetic fcc Co (space group Fm-3m, lower in r²SCAN than its usual form). That is for the growth of the host that favours the solute most, with a chemical potential, counted from the element at 0 K, of −1.13 eV for Si, in equilibrium with solid LaSi from the Materials Project and solid La₄Si₃ (structure by analogy). The heat would be 1.37 eV on Si1, 1.44 eV on La3, 1.57 eV on O, 1.60 eV on La2 and 3.93 eV on La1, in the growth that favours each. So those differences needn't be site preferences. The Co prefers the site of Si2 to that of O by 1.15 eV where the host is grown poorest in Si or O, and the site of Si2 to that of La3 by 0.51 eV where it is poorest in La. At saturation the heat on Si2 is 0.73 eV, with chemical potentials, counted from the elements at 0 K, of −0.31 eV for Co and −1.13 eV for Si, in equilibrium with solid LaSi from the Materials Project, solid La₄Si₃ (structure by analogy) and solid LaCoSi from the Materials Project. That heat depends on how stable solid La₄Si₃ really is, for which only a predicted structure was used. The higher the heat at saturation, the less dissolves. r²SCAN puts the magnetic metal Co too low in energy beside many of its compounds, so a heat that is counted from it may be some tenths of an eV too high, above all where the solute loses its moment.", "With the Co on Si2, relaxing moves the nearest atoms: 2 Si by 0.12 Å inwards. The Co ends 0.08 Å off the site, and as nearest neighbours has 2 Si at 2.31 Å. By the cell's stress and the host's bulk modulus, each atom of Co would shrink the crystal by 3.9 Å³, or 17% of a mean atom's volume. The solute is set against the supercell relaxed without it, which lies 0.07 eV under the undistorted crystal. The Co has a moment of 0.82 μB. A real solute's may fluctuate or be screened, which this calculation can't show, and its size and heat depend on it. The cell has a net moment of 0.19 μB, against the solute's.", "On Si1 the Co would change the volume by −5.9 Å³, has a moment of 1.75 μB, and has 9 La at 2.90 to 3.41 Å. On La3 it would change the volume by −7.0 Å³, ends 1.71 Å off the site, has next to no moment, and has 1 La at 2.41 Å and 4 Si at 2.48 Å. On O it would change the volume by +14.3 Å³, has next to no moment, and has 3 La at 2.42 to 2.48 Å. On La2 it would change the volume by −17.8 Å³, has a moment of 1.91 μB, and has 2 O at 2.34 Å and 2 Si at 2.63 to 2.74 Å.", "No site between the atoms was calculated. Each cell was relaxed again after the Co had been pushed 0.3 Å off its place, so that no symmetry could hold it. That lowered the cell's energy by 0.04 eV for the lone Co on Si1, 0.15 eV for the lone Co on O, 0.20 eV for the lone Co on La2 and 1.22 eV for the lone Co on La1, and the results above are for those forms. A lower form may still have been missed. Zero-point motion and the entropy of vibrations are left out."]}, "run_times": {"this_property": ["Choice of a supercell: 3 s on 16 vCPUs (AMD EPYC).", "r²SCAN single point, 25 runs: from 15 s (21 atoms, 324 k-points) to 13 min (63 atoms, 108 k-points, spin-polarised) on 16 vCPUs, summing to 89 min.", "r²SCAN single point, 3 runs (63 atoms, 108 k-points, spin-polarised): 12 to 16 min each on 32 vCPUs (AMD EPYC), summing to 40 min.", "r²SCAN relaxation in a fixed cell, 32 runs (63 atoms, 18 k-points): from 23 s (5 steps) to 14 min (spin-polarised, 10 steps) on 16 vCPUs, summing to 2.0 h.", "r²SCAN single point, 2 runs (63 atoms, spin-polarised): 2.8 min (18 k-points) and 7.7 min (108 k-points) on 16 vCPUs (AMD EPYC).", "r²SCAN relaxation in a fixed cell (63 atoms, 18 k-points, spin-polarised, 3 steps): 6.0 min on 16 vCPUs (AMD EPYC).", "Together these used 82 vCPU-hours.", "Its runs, timed or not, include those on the perfect crystal, but not any shared ones behind its elements' energies and its competing phases."]}}